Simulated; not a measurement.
{"material": "P-62m Pd₂Si(10-10) on Cmcm TiSi₂(001)", "family": "joints between two conductors", "design": {"substrate": "TiSi2 Cmcm", "film": "Pd2Si", "fit": 1}, "method": "One abrupt interface between two stoichiometric slabs in vacuum, at 0 K, with the film strained to the substrate. Indices are on the axes of each space group's standard setting. Each crystal was relaxed beforehand in r²SCAN+rVV10 in VASP. The learned potential PET-MAD ranked its faces and endings, and with D3 chose the arrangement, and but for magnetic metals and some other magnets set the film's thinning and inner displacements and each slab's far face, which DFT holds as they are. r²SCAN+rVV10 in our DFT code (PAW, 480 eV, dipole correction) relaxed up to 6 Å on each side of the interface, and the same atoms of each slab alone, for up to three pairs of endings. The values are those of the pair with the highest work of separation less the cost of its two cuts, which is the potential's less what the bare slabs gain in DFT.", "check_against_measurements": {"summary": "The works were compared with published values for 30 pairs. The 6 pairs of solid elements, whose values rest on estimated surface energies, were 0.27 J/m² off (root mean square), but the 24 of a metal on a carbide, nitride or boride, mostly measured as liquid drops and then raised by 28% (the median by which the solid metals' calculated surface energies exceed their liquids' measured surface tensions), were 1.3 J/m² too high on average, and their differences hardly beat predicting none (1.15 against 1.26 J/m²). The work functions of 41 faces, nearly all of elements, were 0.31 eV off, and 0.11 eV too low on average. Works between other compounds, and the distance, are unchecked. About a fifth of the library was added after this comparison: most of its magnets, ordered alloys and semimetals, every crystal of over 24 atoms, and those with Pr, Nd or a noble gas.", "properties": {"work of separation": {"bar": "missed, with an error in a change of 1.18 J/m², against a bar of 0.45 and 1.44 for predicting no change", "least_change_taken_as_resolved": "1.45 J/m²"}, "contact potential": {"bar": "missed, with an error in a change of 0.41 eV, against a bar of 0.30 and 0.82 for predicting no change", "least_change_taken_as_resolved": "0.45 eV"}}}, "warnings": ["Nothing tests how far the two crystals would react in time, or whether this interface could be grown. Other faces, endings or oxygen contents can give very different values."], "substrate": {"formula": "TiSi2", "space_group": "Cmcm", "lattice_lengths_A": [3.522, 13.501, 3.563], "face": "(001)", "cells_in_the_ending": 1, "outer_planes_before_relaxing": "TiSi₂, TiSi₂ at 1.8 Å", "on_the_relaxed_bare_face": "each element's outermost atom lies at a depth of 0.0 Å for Si and 0.2 Å for Ti", "bare_work_function_eV": 4.57}, "film": {"formula": "Pd2Si", "space_group": "P-62m", "lattice_lengths_A": [6.466, 6.466, 3.492], "face": "(10-10)", "cells_in_the_ending": 1, "outer_planes_before_relaxing": "Pd, Si at 0.4 Å, Pd at 0.7 Å, Pd at 1.9 Å", "on_the_relaxed_bare_face": "each element's outermost atom lies at a depth of 0.0 Å for Pd and 0.3 Å for Si", "note": "The lattice lengths are the unstrained crystal's, and the bare levels the strained film's.", "bare_work_function_eV": 4.66}, "fit": "2 cells of Pd₂Si(10-10) on 2 of TiSi₂(001), with [0001] along [100], in 47.6 Å² and 96 atoms; the film is strained by +4.4% and +0.9% in the plane and −3.3% along its normal", "values": {"work_of_separation_J_per_m2": 3.45, "shortest_distance_across_A": 2.28, "contact_potential_eV": 0.09}, "standard_errors": {"work_of_separation_J_per_m2": 0.2, "contact_potential_eV": 0.03, "shortest_distance_across_A": 0.03}, "definitions": {"work_of_separation_J_per_m2": "The energy to part the interface into two relaxed slabs, with the film still strained.", "shortest_distance_across_A": "The shortest distance between an atom of the substrate and one of the film.", "contact_potential_eV": "The film's work function less the substrate's, on the bare faces that join.", "standard_errors": "Rough allowances for tied endings, a field in a slab, charge in r²SCAN's bands or a semimetal's gap on the k-mesh. They aren't statistical, and leave out the method's own error."}, "search": ["the learned potential PET-MAD, with D3's dispersion, relaxed 48 placings of 3 pairs of endings, and has a work of separation of 3.74 J/m² for this one", "TiSi₂ ends, before relaxing and in one cell of its face, in TiSi₂, TiSi₂ at 1.8 Å", "Pd₂Si ends, before relaxing and in one cell of its face, in Pd, Si at 0.4 Å, Pd at 0.7 Å, Pd at 1.9 Å"], "other_endings": ["in the same DFT with Pd₂Si ending in Pd, Si at 0.3 Å, Pd at 0.7 Å, Pd₂Si at 2.2 Å, which ranks 0.25 J/m² behind: contact potential +0.15 eV and work of separation 3.06 J/m², with a bare work function of 4.72 eV for Pd₂Si and Pd–Si nearest across (its joined cell's furthest atom, of Pd, moved 0.55 Å)", "in the same DFT with Pd₂Si ending in Pd₂Si, Pd at 1.5 Å, Si at 1.9 Å, Pd at 2.2 Å, which ranks 0.54 J/m² behind: contact potential +0.15 eV and work of separation 2.91 J/m², with a bare work function of 4.71 eV for Pd₂Si and Pd–Si nearest across (its joined cell's furthest atom, of Pd, moved 0.50 Å)", "another pair of endings ties with the first, in this ranking or in the potential's alone, so its values could have come first"], "bonding": "shortest distance across 2.28 Å (Pd–Si, the film's atom first); contacts within 1.17 times their covalent radii and 0.7 Å of both atoms' shortest: Pd–Si 16.8 per nm² at 2.28–2.57 Å, Si–Ti 4.2 per nm² at 2.52 Å, Si–Si 4.2 per nm² at 2.57 Å, Pd–Ti 4.2 per nm² at 2.83 Å", "structure": {"cell_A": [[3.522, 0.0, 0.0], [0.0, 13.501, 0.0], [0.0, 0.0, 40.32]], "symbols": "Ti Si Si Ti Si Si Ti Si Si Ti Si Si Ti Si Si Ti Si Si Ti Si Si Ti Si Si Ti Si Si Ti Si Si Ti Si Si Ti Si Si Ti Si Si Ti Si Si Pd Pd Si Pd Si Pd Pd Si Pd Pd Pd Si Pd Si Pd Pd Si Pd Pd Pd Si Pd Si Pd Pd Si Pd Pd Pd Si Pd Si Pd Pd Si Pd Pd Pd Si Pd Si Pd Pd Si Pd Pd Pd Si Pd Si Pd Pd Si Pd", "substrate_atoms": 42, "positions_from_the_learned_potential_A": [[1.76, 5.38, 6.83], [1.76, 0.59, 6.63], [3.52, 3.38, 6.78], [0.0, 1.37, 8.52], [0.0, 5.96, 8.55], [1.76, 3.39, 8.49], [1.76, 5.35, 10.33], [1.76, 0.81, 10.3], [3.52, 3.37, 10.31], [3.52, 1.39, 12.06], [3.52, 5.96, 12.06], [1.76, 3.38, 12.06], [1.79, 5.35, 13.8], [1.73, 0.81, 13.83], [0.01, 3.36, 13.82], [3.46, 1.37, 15.58], [0.08, 5.98, 15.56], [1.8, 3.37, 15.58], [1.91, 5.37, 17.24], [1.49, 0.59, 17.48], [0.06, 3.44, 17.28], [0.0, 12.13, 6.83], [0.0, 7.34, 6.63], [1.76, 10.13, 6.78], [1.76, 8.12, 8.52], [1.76, 12.71, 8.55], [0.0, 10.14, 8.49], [0.0, 12.1, 10.33], [3.52, 7.56, 10.3], [1.76, 10.12, 10.31], [1.76, 8.14, 12.06], [1.76, 12.71, 12.06], [0.0, 10.13, 12.06], [3.49, 12.1, 13.81], [0.02, 7.57, 13.82], [1.75, 10.11, 13.82], [1.82, 8.13, 15.57], [1.68, 12.73, 15.58], [3.48, 10.12, 15.59], [3.37, 12.11, 17.27], [0.26, 7.35, 17.46], [1.69, 10.18, 17.27], [0.9, 0.06, 33.44], [2.66, 9.14, 33.67], [0.9, 10.79, 33.69], [2.66, 11.71, 32.37], [2.66, 7.42, 31.98], [0.9, 9.66, 31.45], [0.9, 12.86, 30.48], [2.66, 10.77, 30.11], [2.66, 8.27, 29.78], [0.9, 10.07, 28.34], [2.66, 12.34, 28.34], [0.9, 7.37, 28.34], [2.66, 8.28, 26.91], [2.66, 10.73, 26.55], [0.9, 12.88, 26.17], [0.9, 9.5, 25.09], [2.66, 0.6, 24.71], [2.66, 11.66, 24.35], [0.95, 13.44, 22.9], [2.63, 8.96, 22.95], [0.92, 10.74, 22.94], [2.75, 11.66, 21.53], [2.48, 7.38, 21.09], [0.81, 9.41, 20.82], [1.23, 12.86, 19.62], [2.84, 10.69, 19.37], [2.1, 8.27, 18.75], [0.9, 6.81, 33.44], [2.66, 2.39, 33.67], [0.9, 4.04, 33.69], [2.66, 4.96, 32.37], [2.66, 0.67, 31.98], [0.9, 2.91, 31.45], [0.9, 6.11, 30.48], [2.66, 4.02, 30.11], [2.66, 1.52, 29.78], [0.9, 3.32, 28.34], [2.66, 5.59, 28.34], [0.9, 0.62, 28.34], [2.66, 1.53, 26.91], [2.66, 3.97, 26.55], [0.9, 6.13, 26.17], [0.9, 2.75, 25.09], [2.66, 7.35, 24.71], [2.66, 4.91, 24.35], [0.84, 6.69, 22.91], [2.69, 2.21, 22.95], [0.87, 3.98, 22.94], [2.56, 4.9, 21.53], [2.83, 0.63, 21.09], [1.0, 2.63, 20.83], [0.51, 6.09, 19.59], [2.37, 3.98, 19.35], [3.17, 1.54, 18.75]], "relaxed_positions_A": [[1.76, 5.38, 6.83], [1.76, 0.59, 6.63], [3.52, 3.38, 6.78], [0.0, 1.37, 8.52], [0.0, 5.96, 8.55], [1.76, 3.39, 8.49], [1.76, 5.35, 10.33], [1.76, 0.81, 10.3], [3.52, 3.37, 10.31], [3.52, 1.39, 12.06], [3.52, 5.96, 12.06], [1.76, 3.38, 12.06], [1.78, 5.36, 13.85], [1.73, 0.82, 13.85], [-0.0, 3.36, 13.86], [3.44, 1.38, 15.66], [0.07, 6.03, 15.62], [1.76, 3.38, 15.65], [1.85, 5.37, 17.3], [1.47, 0.61, 17.55], [0.01, 3.49, 17.41], [0.0, 12.13, 6.83], [0.0, 7.34, 6.63], [1.76, 10.13, 6.78], [1.76, 8.12, 8.52], [1.76, 12.71, 8.55], [0.0, 10.14, 8.49], [0.0, 12.1, 10.33], [3.52, 7.56, 10.3], [1.76, 10.12, 10.31], [1.76, 8.14, 12.06], [1.76, 12.71, 12.06], [0.0, 10.13, 12.06], [3.5, 12.11, 13.85], [0.03, 7.57, 13.85], [1.76, 10.11, 13.86], [1.84, 8.13, 15.66], [1.7, 12.78, 15.62], [3.52, 10.13, 15.65], [3.43, 12.12, 17.3], [0.29, 7.37, 17.55], [1.75, 10.24, 17.41], [0.88, -0.09, 33.49], [2.65, 8.99, 33.72], [0.89, 10.64, 33.74], [2.65, 11.56, 32.43], [2.64, 7.27, 32.03], [0.88, 9.51, 31.51], [0.88, 12.71, 30.53], [2.64, 10.62, 30.16], [2.65, 8.13, 29.83], [0.88, 9.92, 28.39], [2.65, 12.2, 28.39], [0.89, 7.22, 28.39], [2.65, 8.13, 26.96], [2.64, 10.58, 26.6], [0.88, 12.73, 26.22], [0.88, 9.36, 25.14], [2.64, 0.45, 24.76], [2.65, 11.51, 24.4], [0.96, 13.25, 22.89], [2.57, 8.8, 23.04], [0.88, 10.58, 22.97], [2.71, 11.4, 21.45], [2.48, 7.19, 21.17], [0.7, 9.04, 20.94], [1.07, 12.9, 19.77], [3.47, 10.58, 19.29], [2.19, 8.34, 18.82], [0.88, 6.66, 33.49], [2.65, 2.24, 33.72], [0.89, 3.89, 33.74], [2.65, 4.81, 32.43], [2.64, 0.52, 32.03], [0.88, 2.76, 31.51], [0.88, 5.96, 30.53], [2.64, 3.87, 30.16], [2.65, 1.37, 29.83], [0.88, 3.17, 28.39], [2.65, 5.45, 28.39], [0.89, 0.47, 28.39], [2.65, 1.38, 26.96], [2.64, 3.83, 26.6], [0.88, 5.98, 26.22], [0.88, 2.6, 25.14], [2.64, 7.2, 24.76], [2.65, 4.76, 24.4], [0.81, 6.5, 22.89], [2.72, 2.05, 23.04], [0.89, 3.83, 22.97], [2.58, 4.65, 21.45], [2.81, 0.44, 21.17], [1.07, 2.29, 20.94], [0.7, 6.15, 19.77], [1.82, 3.83, 19.29], [3.1, 1.59, 18.82]], "largest_force_eV_per_A": 0.013}, "run_times": ["structure search with the learned potential PET-MAD and D3 (96 atoms): 191 s on 16 vCPUs (AMD EPYC).", "r²SCAN+rVV10 relaxation of a slab in our DFT code, 7 runs (42 to 96 atoms): 58 to 397 s each on 16 vCPUs (AMD EPYC).", "r²SCAN+rVV10 single point of a slab in our DFT code, 7 runs (42 to 96 atoms): 41 to 344 s each on 16 vCPUs (AMD EPYC)."]}